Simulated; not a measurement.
{"formula": "Cs2GeCl6", "space_group": "Fm-3m", "property": "point defect", "of": {"defect": "Ga on Ge's site"}, "method": {"name": "HSE06 supercell at one k-point, with the atoms held where r²SCAN+rVV10 left them after a search in PBEsol, and corrected for its size", "program": "VASP 6.6.1, with our DFT code for the band gap and the permittivities, and pydefect 0.10.1 for the correction"}, "notes": ["Charges from +1 to −1 were calculated, in a supercell of 54 atoms whose images lie 12.4 Å apart. There, at one mean-value k-point, away from Γ, VASP relaxed twelve defect structures with PBEsol, and then, with r²SCAN+rVV10, the best at each charge that the defect held. A relaxation stops, often at its first step in the second functional, once it is predicted to gain under 4 meV more in the first or 8 meV in the second, and that gain is counted. One that runs out of steps may have up to 50 meV left. The size correction (after Kumagai and Oba) uses a static permittivity of 5.0.", "This Ga has no valence electron left to give once the defect's charge is −1, so at +1 the further holes are on the host's atoms. Only the nearest neighbours are listed, so longer bonds may be left out.", "The remaining notes are on the crystal's structure and ground state.", "The gap of a halide in r²SCAN+rVV10 is typically 25 to 35% too narrow, by our tests."], "caution": "Some of these results are doubtful; see the notes after them.", "values": {"host_band_gap_eV": 3.46, "stable_charges": [1, -1], "further_charges_may_be_stable": true, "transition_levels": [{"charges": "+1/-1", "above_valence_band_eV": 1.33, "below_conduction_band_eV": 2.14}]}, "structure": {"cell": {"a": 10.147}, "sites": [["Cs", "8c", 0.25, 0.25, 0.25], ["Ge", "4a", 0, 0, 0], ["Cl", "24e", 0.2281, 0, 0]], "relaxed_in": "r²SCAN+rVV10", "starting_structure": "a measured one from the Crystallography Open Database"}, "ground_state": {"method": "r²SCAN+rVV10", "program": "our DFT code", "energy_above_hull_meV_per_atom": 0, "magnetic_order": "none"}, "notes_on_the_results": {"notes": ["VASP then ran HSE06 on three of the defect's structures and on the perfect cell, with the atoms held. Those are the states that were stable in r²SCAN or might become so, and the hybrid hasn't tested any other charge. The valence-band top is the perfect cell's highest level, moved by r²SCAN's step from its k-point to the true top, and the gap of 3.5 eV is HSE06's by our DFT code.", "As the Fermi level rises through the gap, the defect's charge goes from +1 to −1. (+1/−1) lies 1.33 eV above the valence-band top and 2.14 eV below the conduction-band bottom. It takes more than one electron at once, but there the charge 0 lies 0.08 eV higher, so near that a negative U isn't shown.", "Counting from the valence-band top, the study from r²SCAN+rVV10's energies, in the same gap, has (+1/0) at 1.03 eV; (0/−1) at 1.23 eV.", "At a charge of −1, it has 6 Cl at 2.39 Å, where Ge had 6 Cl at 2.32 Å. At a charge of +1, it has 4 Cl at 2.18 to 2.20 Å, where Ge had 6 Cl at 2.32 Å (of which 2 Cl are now 3.47 Å away), and lies 0.9 Å off the site, and 2 Cl atoms have moved 1.0 Å off their sites, and two Cl have formed a bond of 1.99 Å.", "HSE06 often makes so wide a gap too narrow, by a few tenths of an eV or, in the widest, by over 2 eV, so levels may lie further from one edge or both than is given, and one just inside the true gap may be missed."], "on_the_method": {"known_error": "Only two deep acceptors' levels were checked, which were 0.06 and 0.13 eV deeper than measured."}}, "run_times": {"this_property": ["Our DFT code, r²SCAN single point, 2 runs (9 atoms): 6 s (4×4×4 k-mesh) and 7 s (6×6×6 k-mesh) on 4 vCPUs (AMD EPYC).", "Our DFT code, r²SCAN single point with band energies, 2 runs (9 atoms, 4×4×4 k-mesh): 6 s (bands at 20 k-points) and 6 s (bands at 2 k-points) on 4 vCPUs (AMD EPYC).", "Our DFT code, HSE06 single point (9 atoms, 4×4×4 k-mesh): 11 s on 16 vCPUs (AMD EPYC).", "Our DFT code, r²SCAN single point with band energies (9 atoms, 4×4×4 k-mesh, bands at 4 k-points): 7 s on 4 vCPUs (Intel Xeon).", "Our DFT code, r²SCAN DFPT Γ-point phonons, permittivity and Born charges with their ground state (9 atoms, 4×4×4 k-mesh, further k-points of its own for the field's response): 11 s on 16 vCPUs (AMD EPYC).", "pydefect, finite-size charge corrections, 13 runs: 1 to 2 s each on 4 vCPUs (AMD EPYC), summing to 25 s.", "Its runs, timed or not, include those on the perfect crystal, and the semilocal search for the defect's structures."]}}